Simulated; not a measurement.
{"material": "amorphous Zn₆₁In₃₉ oxide", "family": "amorphous oxide semiconductors", "design": {"base": "Zn", "second": "In", "second_percent": 39, "third": null, "third_percent": 0, "fourth": null, "fourth_percent": 0}, "nominal_atomic_percent": {"In": 17.77, "O": 54.44, "Zn": 27.79}, "method": "The learned potential PET-MAD-S 1.6 cooled 6 melts of about 101 atoms (starting temperature 2900 to 3200 K) at 64 to 210 K/ps, with its pressure corrected to DFT's, to 45% of their starting temperature, and then to 300 K in a few ps. r²SCAN+rVV10 then relaxed each glass's atoms and volume at 0 K. Springs kept the hot anions from pairing. So fast a quench leaves more disorder than a real glass has, and the composition may really crystallise or unmix. VASP then calculated the cells in r²SCAN+rVV10 at one k-point, without spin. A cell counts as relaxed if no force is over 0.15 eV/Å. A learned potential proposes how the ions follow a strain or a field, and directions in which it slides are pinned. That can leave one cell's modulus a fifth too high. The moduli are Voigt's averages, an upper bound. Neighbours are counted within 1.32 times the cation's usual distance to its three nearest anions, and their means are over the cations. The mean bond length averages each kind of bond's median. The formation energy is from the elements' crystals and molecules, whose runs had their own cutoff and k-meshes, with no correction. The electrons' responses are plain r²SCAN's. ε∞ is from our DFT code, by perturbation theory on a 3×3×3 mesh, with the cells as VASP had relaxed them. The ions' part of κ is VASP's, with Born charges from a finite field at one k-point. The spectrum is VASP's, of independent electrons on a 3×3×3 mesh, with the empty bands raised by HSE06's shift. Tauc's line is fitted where α is 30,000 to 200,000 per cm, and no gap is given where it ends well below the cells' lowest transitions. The index is at 633 nm, from our DFT code's ε∞, with that spectrum's dispersion.", "check_against_measurements": {"summary": "Against measurements on dense films and bulk glasses of oxides and oxynitrides, this method's mean error, and its root-mean-square error in a change, were: density 1% low and 5% (45 cases); Young's modulus 18% low and 21% (29 cases); index 1% high and 3% (34 cases); dielectric constant κ 3% low and 37% (76 cases); Tauc gap 13% low and 23% (31 cases, and 1 with no value). Over amorphous materials of all sorts, they were 1% high and 2% for 50 bond lengths, and 1% high and 13% for 53 coordination numbers. No formation energy or thermal conductivity was compared. Those cases had ε∞ from VASP's finite field at one k-point, so the index and κ with our DFT code's ε∞ haven't been compared with measurements.", "properties": {"density": {"bar": "met", "least_change_taken_as_resolved": "12%"}, "Young's modulus": {"bar": "missed, with an error in a change of 21% (23% among films), against a bar of 11% and 64% for predicting no change", "least_change_taken_as_resolved": "26%"}, "refractive index": {"bar": "missed, with an error in a change of 4.1% among films, against a bar of 3.5% and 19% for predicting no change", "least_change_taken_as_resolved": "7%"}, "dielectric constant κ": {"bar": "missed, with an error in a change of 37% (45% among films), against a bar of 15% and 90% for predicting no change", "least_change_taken_as_resolved": "57%"}, "mean bond length": {"bar": "missed, with an error in a change of 2.7% among films, against a bar of 2% and 22% for predicting no change", "least_change_taken_as_resolved": "4%"}, "mean coordination number": {"bar": "missed, with an error in a change of 13% (15% among films), against a bar of 10% and 69% for predicting no change", "least_change_taken_as_resolved": "17%"}}}, "density_g_per_cm3": {"mean": 6.273, "standard_error": 0.043, "cells": 6}, "youngs_modulus_gpa": {"mean": 100.833, "standard_error": 2.092, "cells": 6}, "refractive_index": {"mean": 2.254, "standard_error": 0.012, "cells": 4}, "static_dielectric_constant": {"mean": 14.842, "standard_error": 0.267, "cells": 4}, "mean_coordination": {"mean": 4.768, "standard_error": 0.013, "cells": 6}, "mean_bond_length_angstrom": {"mean": 2.07, "standard_error": 0.003, "cells": 6}, "formation_energy_ev_per_atom": {"mean": -1.635, "standard_error": 0.006, "cells": 6}, "reuss_lower_bound_on_youngs_modulus_gpa": 91.877, "neighbours": {"In": {"O": {"number": 5.509, "median_distance_angstrom": 2.161}}, "O": {"In": {"number": 1.803, "median_distance_angstrom": 2.161}, "Zn": {"number": 2.185, "median_distance_angstrom": 1.995}}, "Zn": {"O": {"number": 4.292, "median_distance_angstrom": 1.995}}}, "notes_on_the_results": {"remarks": ["2 of the 6 melts showed Bragg peaks at first, and ended amorphous only when cooled again, faster.", "HSE06's highest filled and lowest empty levels at Γ, which may be a defect's, lie 2.03, 1.87, 2.06, 1.95 eV apart in the cells. It puts the six levels on each side of the gap 1.18 eV further apart, on average, than r²SCAN does.", "No Tauc gap is given, since the fitted line ends below the cells' lowest transitions.", "The cells' own indices are 2.226, 2.285, 2.249, 2.256, and those cells' mean density is 6.251 g/cm³.", "These cells' mean spectrum absorbs at the index's wavelength (α is about 4,000 cm⁻¹), so that figure is the real part."]}, "run_times": ["r²SCAN response to a field in our DFT code, 4 runs (101 atoms): 30 to 37 s each on one H100."]}